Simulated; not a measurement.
{"formula": "C13H13F3N2O4S", "space_group": "P-1", "property": "relaxed structure and formation energy", "method": {"name": "r²SCAN+rVV10", "program": "dft", "known_error": "On molecular and organic crystals with hydrogen in our tests, none with a Hubbard U, it put 14 formation energies 0.1 eV per atom below their measured enthalpies, and made volumes 5% too small, on average. Its competing phases and elements may have used any of our builds. Put on one zero, their energies agreed within 0.13 meV per atom in nine of ten, but about one magnetic run in fifty ended in another state."}, "notes": ["The hull is built from a list of measured and predicted phases of these elements, in the same method. Most of those were relaxed by a learned potential and then loosely by DFT, which in a few left the potential's cell as it was.", "The formation energy leaves out zero-point energy, which matters with so much hydrogen.", "The cohesive energy is relative to free atoms, and not to free molecules.", "An organic compound can lie far above the hull and still keep, since its bonds change only over high barriers.", "The groups are judged by their atoms' distances, and leave out bonds to metals.", "A label such as C1 counts that element's sites, in the structure's order.", "The formation energy is relative to graphite, H₂ molecules, O₂ molecules, N₂ molecules, orthorhombic S₈ and F₂ molecules.", "Our list of phases has no other structure of this formula, so none was compared.", "In a crystal of molecules, the gap in r²SCAN+rVV10 was typically 35 to 45% narrower than by G₀W₀ in our tests."], "structure": {"cell": {"a": 6.142, "b": 8.673, "c": 13.71, "alpha": 79.62, "beta": 89.44, "gamma": 74.73}, "sites": [["C", "2i", 0.0425, 0.1972, 0.103], ["C", "2i", 0.0389, 0.7158, 0.2795], ["C", "2i", 0.0913, 0.3083, 0.569], ["C", "2i", 0.0974, 0.7705, 0.0937], ["C", "2i", 0.1306, 0.1628, 0.9353], ["C", "2i", 0.163, 0.4638, 0.7889], ["C", "2i", 0.1949, 0.8489, 0.4018], ["C", "2i", 0.1994, 0.1458, 0.0337], ["C", "2i", 0.1803, 0.7572, 0.1961], ["C", "2i", 0.1851, 0.7366, 0.9258], ["C", "2i", 0.1914, 0.3918, 0.622], ["C", "2i", 0.2551, 0.7218, 0.0235], ["C", "2i", 0.4016, 0.8811, 0.6712], ["H", "2i", 0.0185, 0.4958, 0.8344], ["H", "2i", 0.0979, 0.1864, 0.1793], ["H", "2i", 0.1253, 0.8888, 0.469], ["H", "2i", 0.1119, 0.2885, 0.4935], ["H", "2i", 0.1978, 0.5734, 0.7482], ["H", "2i", 0.1955, 0.9534, 0.3449], ["H", "2i", 0.2529, 0.1226, 0.8813], ["H", "2i", 0.3118, 0.3896, 0.8332], ["H", "2i", 0.309, 0.6965, 0.8725], ["H", "2i", 0.3102, 0.4632, 0.6015], ["H", "2i", 0.3659, 0.7714, 0.4179], ["H", "2i", 0.3754, 0.0921, 0.057], ["H", "2i", 0.4313, 0.6702, 0.0468], ["O", "2i", 0.1766, 0.2542, 0.3471], ["O", "2i", 0.3616, 0.781, 0.2152], ["O", "2i", 0.3824, 0.3961, 0.2234], ["O", "2i", 0.4509, 0.3842, 0.401], ["N", "2i", 0.0511, 0.7558, 0.3698], ["N", "2i", 0.1096, 0.3758, 0.715], ["S", "2i", 0.3771, 0.311, 0.3244], ["F", "2i", 0.1979, 0.8542, 0.6869], ["F", "2i", 0.3904, 0.9777, 0.5822], ["F", "2i", 0.443, 0.9627, 0.7401]], "relaxed_in": "r²SCAN+rVV10", "before_relaxation": {"source": "a measured one from the Crystallography Open Database", "space_group": "P-1", "cell": {"a": 6.234, "b": 8.968, "c": 14.007, "alpha": 81.62, "beta": 89.23, "gamma": 75.67}, "sites": [["C", "2i", 0.0303, 0.1935, 0.0894], ["C", "2i", 0.0399, 0.7, 0.2842], ["C", "2i", 0.1031, 0.3157, 0.5712], ["C", "2i", 0.1029, 0.7603, 0.1029], ["C", "2i", 0.1175, 0.1717, 0.9238], ["C", "2i", 0.1517, 0.4778, 0.7881], ["C", "2i", 0.1809, 0.839, 0.4051], ["C", "2i", 0.1835, 0.148, 0.0198], ["C", "2i", 0.1858, 0.7392, 0.2036], ["C", "2i", 0.1885, 0.7392, 0.9368], ["C", "2i", 0.1953, 0.3996, 0.6236], ["C", "2i", 0.2565, 0.7167, 0.0318], ["C", "2i", 0.4083, 0.8851, 0.6745], ["H", "2i", 0.0234, 0.5019, 0.8282], ["H", "2i", 0.0758, 0.1783, 0.1546], ["H", "2i", 0.1192, 0.8786, 0.4631], ["H", "2i", 0.1344, 0.3009, 0.5069], ["H", "2i", 0.1838, 0.5737, 0.7572], ["H", "2i", 0.1835, 0.9255, 0.3551], ["H", "2i", 0.2215, 0.1418, 0.8766], ["H", "2i", 0.2782, 0.4165, 0.8277], ["H", "2i", 0.2916, 0.7085, 0.8894], ["H", "2i", 0.3009, 0.4552, 0.6025], ["H", "2i", 0.3305, 0.7757, 0.419], ["H", "2i", 0.3323, 0.101, 0.0379], ["H", "2i", 0.4062, 0.6721, 0.0492], ["O", "2i", 0.1861, 0.2469, 0.3487], ["O", "2i", 0.3658, 0.7548, 0.2239], ["O", "2i", 0.3903, 0.3762, 0.2285], ["O", "2i", 0.4638, 0.3673, 0.3987], ["N", "2i", 0.0432, 0.7437, 0.3719], ["N", "2i", 0.1058, 0.3884, 0.7135], ["S", "2i", 0.3844, 0.2975, 0.325], ["F", "2i", 0.2088, 0.8624, 0.6944], ["F", "2i", 0.3935, 0.9743, 0.5894], ["F", "2i", 0.4548, 0.9656, 0.74]]}}, "values": {"formation_energy_eV_per_atom": -0.438, "energy_above_hull_meV_per_atom": 283, "cohesive_energy_eV_per_atom": 4.81, "band_gap_eV": 2.96, "gap_is_direct": true, "least_direct_gap_eV": 2.96, "density_g_per_cm3": 1.68, "volume_Å3_per_atom": 9.62, "magnetic_order": "none", "covalent_groups_of_non_metals_per_formula_unit": {"C12H13N2O": 1, "CF3O3S": 1}, "dimensions_of_bonding": 0, "is_polar": false, "nearest_neighbours_Å": {"C–H": 1.08, "C–O": 1.22, "C–F": 1.34, "C–N": 1.35, "C–C": 1.37, "O–S": 1.45}, "neighbours": {"C1, C5, C8, C10 and C12": "1 H at 1.08 to 1.09 Å and 2 C at 1.38 to 1.40 Å (C–C–C 120°)", "C2": "2 N at 1.35 Å and 1 C at 1.48 Å", "C3 and C11": "1 H at 1.08 Å, 1 N at 1.36 Å and 1 C at 1.37 Å (N–C–C 107°)", "C4": "3 C (2 at 1.40 and 1 at 1.47 Å)", "C6 and C7": "3 H at 1.08 to 1.09 Å and 1 N at 1.46 Å", "C9": "1 O at 1.22 Å and 2 C at 1.47 and 1.48 Å", "C13": "3 F at 1.34 Å and 1 S at 1.84 Å", "H1, H2, H3, H4, H5, H6, H7, H8, H9, H10, H11, H12 and H13": "1 C at 1.08 to 1.09 Å", "O1, O3 and O4": "1 S at 1.45 Å", "O2": "1 C at 1.22 Å", "N1 and N2": "3 C at 1.35 to 1.46 Å", "S": "3 O at 1.45 Å and 1 C at 1.84 Å", "F1, F2 and F3": "1 C at 1.34 Å"}, "lowest_mixture_of_other_formulas": [{"formula": "C", "share_of_atoms": 0.333}, {"formula": "NH4HCO3", "space_group": "Pccn", "share_of_atoms": 0.278, "formation_energy_eV_per_atom": -0.965, "structure_is_from": "the Materials Project"}, {"formula": "NH4HF2", "space_group": "Pmna", "share_of_atoms": 0.222, "formation_energy_eV_per_atom": -1.183, "structure_is_from": "the Materials Project"}, {"formula": "(H3O)F", "space_group": "Pnma", "share_of_atoms": 0.139, "formation_energy_eV_per_atom": -1.363, "structure_is_from": "the Materials Project"}, {"formula": "S", "share_of_atoms": 0.028}], "energy_above_that_mixture_meV_per_atom": 283}, "measured": ["Measured at 223 K: a = 6.234 Å, b = 8.968 Å, c = 14.007 Å, α = 81.62°, β = 89.23° and γ = 75.67° (Samanta et al., Chemical Science, 2013; COD 1514716). The relaxed volume is 7.7% smaller. In the measured cell, the relaxed fractional coordinates put every atom but H within 0.25 Å of its measured place, and every H within 0.40 Å. A measured place of H is often rough, above all where it was found with X-rays, which hardly see H and put it too near the atom that it is bonded to."], "notes_on_the_results": {"notes": ["DFT reaches this structure both by itself and after a learned potential has taken the relaxation's first steps. No distortion of lower symmetry was looked for, except any that an order of spins or orbitals brings, so the crystal may be unstable against one.", "Its volume ends 8% smaller than in the measured structure from which it began. The calculation leaves out thermal and zero-point expansion.", "The strongest bonds, judged by their lengths, form separate C₁₂H₁₃ON₂ and CF₃SO₃ groups, and the shortest contact between those is H–O at 2.10 Å. Between atoms other than H it is F–F at 2.64 Å.", "No moments survive from a start with parallel spins.", "The band gap is direct, at the zone-boundary point k = (0.5, 0, 0). The valence bands are as high at the zone-boundary point k = (0.5, 0, −0.5), to within 0.01 eV. Here k is in the reciprocal axes of the conventional cell."]}, "run_times": {"relaxation_and_ground_state": ["The learned potential PET-MAD, first guess at the structure, which DFT may not use (72 atoms): 44 s on 4 vCPUs (AMD EPYC).", "r²SCAN+rVV10 single point, 2 runs (72 atoms, 18 k-points, spin-polarised): 15 to 48 s each on 16 vCPUs.", "r²SCAN+rVV10 relaxation, 4 runs (72 atoms): from 20 s (64 k-points, 2 steps) to 2.1 min (18 k-points, 15 steps) on 16 vCPUs, summing to 3.2 min.", "r²SCAN+rVV10 single point with band energies, 2 runs (72 atoms, 18 k-points): 18 s (bands at 66 k-points) and 21 s (bands at 45 k-points) on 16 vCPUs (AMD EPYC).", "Together these used 82 vCPU-minutes."]}}